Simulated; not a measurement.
{"formula": "BaV(AsO4)2", "space_group": "C2/m", "property": "band gap and magnetic moments under pressure", "method": {"name": "r²SCAN+U (U = 1 eV on V), from cells of slightly less and more volume with the shape and atoms relaxed, at 0 K", "program": "dft", "known_error": "In our tests of r²SCAN on nine mostly stiff crystals without moments, the gap's dE/d ln V was on average 1.0 eV from the measured one and its dE/dP 7 meV per GPa, though a soft crystal's error per GPa can be many times that, and those tests say nothing of a magnet's slopes."}, "notes": ["The remaining notes are on the crystal's structure and ground state.", "r²SCAN+U can choose the wrong magnetic order, or give one to a crystal that really has none.", "A U can give moments to a compound with one d electron that really has none, as it does the metal SrVO₃, and VO₂, whose ions really pair."], "caution": "Some of these results are doubtful; see the notes after them.", "structure": {"cell": {"a": 8.203, "b": 5.435, "c": 7.796, "beta": 95.17}, "sites": [["Ba", "2a", 0, 0, 0], ["V", "2c", 0, 0, 0.5], ["As", "4i", 0.3732, 0, 0.7], ["O", "4i", 0.2274, 0, 0.5316], ["O", "4i", 0.3124, 0, 0.8973], ["O", "8j", 0.0087, 0.2455, 0.3178]], "relaxed_in": "r²SCAN+U (U = 1 eV on V)", "starting_structure": "a calculated one from the Alexandria database"}, "values": {"gap_slope_with_pressure_meV_per_GPa": -9.9, "gap_slope_with_log_volume_eV": 0.51, "least_direct_gap_slope_with_log_volume_eV": 0.3, "log_moment_slope_with_log_volume": 0.14, "hydrostatic_bulk_modulus_GPa": 51.5}, "ground_state": {"method": "r²SCAN+U", "program": "dft", "energy_above_hull_meV_per_atom": 0, "band_gap_eV": 1.43, "magnetic_order": "antiferromagnetic"}, "notes_on_the_results": {"notes": ["With 2% less and more volume (steps of 0.02 in ln V), and the shape and atoms relaxed, in the same magnetic order, the pressure changes by +1.06 and −0.99 GPa, which is a bulk modulus of 51.5 GPa. Each 1% of volume changes a by 0.49%, b by 0.09% and c by 0.39%, and the angles too.", "The r²SCAN+U gap changes by −9 meV when squeezed and by +11 meV when stretched, so dE/d ln V is 0.51 eV and dE/dP is −9.9 meV per GPa.", "The least direct gap changes by −5 meV when squeezed and by +7 meV when stretched, so its dE/d ln V is 0.30 eV and its dE/dP is −5.8 meV per GPa.", "The integral of the spin density's size, which is 0.10 μB per atom, changes by −0.26% when squeezed and by +0.30% when stretched, so d ln m/d ln V is 0.14.", "A slope of under 1 eV in the volume is within the method's error, so even its sign is unsure."]}, "run_times": {"this_property": ["r²SCAN+U relaxation in a fixed cell, 11 runs (24 atoms, 112 k-points, spin-polarised): from 37 s (3 steps) to 2.2 min (7 steps) on 16 vCPUs, summing to 12 min.", "r²SCAN+U single point with band energies, 3 runs (24 atoms, 112 k-points, spin-polarised): from 29 s to 34 s (both of those: bands at 68 k-points) on 16 vCPUs (AMD EPYC), summing to 94 s.", "Together these used 3.6 vCPU-hours."]}}